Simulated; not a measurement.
{"formula": "CdSnSbAs", "space_group": "R3m", "property": "relaxed structure and formation energy", "method": {"name": "r²SCAN+rVV10", "program": "dft", "known_error": "On compounds with a large volume per atom in our tests, it missed measured formation enthalpies by 0.06 eV per atom and volumes by 1.7% on average. Its competing phases and elements may have used any of our builds. Put on one zero, their energies agreed within 0.13 meV per atom in nine of ten, but about one magnetic run in fifty ended in another state."}, "notes": ["A learned potential took the relaxation's first steps, and DFT finished it. No distortion of lower symmetry was looked for, except any that an order of spins or orbitals brings, so the crystal may be unstable against one.", "The values with spin–orbit coupling rest on a further run, with no atom moved. All the others leave it out.", "The hull is built from a list of measured and predicted phases of these elements, in the same method. Most of those were relaxed by a learned potential and then loosely by DFT, which in a few left the potential's cell as it was.", "Our list of phases has no other structure of this formula, so none was compared."], "caution": "Some of these results are doubtful; see the notes after them.", "structure": {"cell": {"a": 4.454, "c": 21.735}, "sites": [["Cd", "3a", 0, 0, 0], ["Sn", "3a", 0, 0, 0.4722], ["Sb", "3a", 0, 0, 0.8637], ["As", "3a", 0, 0, 0.3542]], "relaxed_in": "r²SCAN+rVV10", "before_relaxation": {"source": "a calculated one from the Alexandria database", "space_group": "R3m", "cell": {"a": 4.526, "c": 22.092}, "sites": [["Cd", "3a", 0, 0, 0], ["Sn", "3a", 0, 0, 0.4725], ["Sb", "3a", 0, 0, 0.8637], ["As", "3a", 0, 0, 0.3543]]}}, "values": {"formation_energy_eV_per_atom": -0.095, "energy_above_hull_meV_per_atom": 22, "cohesive_energy_eV_per_atom": 2.76, "band_gap_eV": 0.0, "states_at_fermi_level_per_eV_per_atom": 0.018, "unenhanced_sommerfeld_coefficient_mJ_per_K2_per_mol_of_atoms": 0.04, "density_g_per_cm3": 5.71, "volume_Å3_per_atom": 31.12, "magnetic_order": "none", "formation_energy_with_spin_orbit_eV_per_atom": -0.095, "band_gap_with_spin_orbit_eV": 0.0, "states_at_fermi_level_with_spin_orbit_per_eV_per_atom": 0.016, "dimensions_of_bonding": 3, "is_polar": true, "nearest_neighbours_Å": {"Sn–As": 2.57, "Cd–As": 2.61, "Sn–Sb": 2.87}, "neighbours": {"Cd": "3 As at 2.61 Å and 1 Sb at 2.96 Å [CdAs₃Sb, with angles of 100 and 117°]", "Sn": "1 As at 2.57 Å and 3 Sb at 2.87 Å [SnAsSb₃ tetrahedron, angles 102 to 116°]", "Sb": "3 Sn at 2.87 Å and 1 Cd at 2.96 Å", "As": "1 Sn at 2.57 Å and 3 Cd at 2.61 Å"}, "shortest_distances_of_other_pairs_Å": {"Cd–Sn": 3.97}, "lowest_mixture_of_other_formulas": [{"formula": "CdSnAs2", "space_group": "I-42d", "share_of_atoms": 0.5, "formation_energy_eV_per_atom": -0.181, "structure_is_from": "the Materials Project"}, {"formula": "CdSnSb2", "space_group": "I-42d", "share_of_atoms": 0.5, "formation_energy_eV_per_atom": -0.053, "structure_is_from": "the Materials Project"}], "energy_above_that_mixture_meV_per_atom": 22}, "notes_on_the_results": {"notes": ["The states at the Fermi level are averaged over about 0.1 eV. The mesh of k-points doesn't resolve so few, so they and the Sommerfeld coefficient are only rough.", "Through its 3 As, Cd shares corners with 6 Cd (Cd–As–Cd 117°). That count leaves out Sn and Sb.", "The formation energy is relative to hcp Cd, grey Sn, rhombohedral Sb and grey As.", "No moments survive from a start with parallel spins.", "Any gap is under 0.05 eV, as the valence and conduction bands touch or nearly do.", "With spin–orbit coupling any gap is at most 0.02 eV.", "Its bands, in r²SCAN+rVV10, touch or overlap only slightly, and that functional can close a real gap."]}, "run_times": {"relaxation_and_ground_state": ["The learned potential PET-MAD, first guess at the structure, which DFT may not use (4 atoms): 9 s on 4 vCPUs (AMD EPYC).", "r²SCAN+rVV10 single point, 3 runs (4 atoms): from 9 s (256 k-points, light settings) to 13 s (256 k-points, spin-polarised, light settings) on 4 vCPUs (AMD EPYC), summing to 34 s.", "r²SCAN+rVV10 relaxation (4 atoms, 338 k-points, 6 steps): 19 s on 4 vCPUs (AMD EPYC).", "r²SCAN+rVV10 relaxation (4 atoms, 1,728 k-points, 5 steps): 16 s on 16 vCPUs (AMD EPYC).", "r²SCAN+rVV10 single point with band energies, 3 runs (4 atoms, 392 k-points): from 10 s (bands at 7 k-points) to 23 s (bands at 180 k-points) on 4 vCPUs (AMD EPYC), summing to 46 s.", "r²SCAN+rVV10 single point with band energies (4 atoms, 392 k-points, bands at 663 k-points): 17 s on 16 vCPUs (AMD EPYC).", "r²SCAN+rVV10 single point with density of states (4 atoms, 1,323 k-points): 13 s on 16 vCPUs (AMD EPYC).", "r²SCAN+rVV10+SOC single point with density of states (4 atoms, 1,323 k-points): 49 s on 16 vCPUs (AMD EPYC).", "r²SCAN+rVV10+SOC single point with band energies (4 atoms, 1,323 k-points, bands at 10 k-points): 16 s on 16 vCPUs (AMD EPYC).", "Together these used 37 vCPU-minutes."]}}